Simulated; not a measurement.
{"formula": "C12H14ClN4O7Re", "space_group": "P-1", "property": "electric field gradients and quadrupole couplings", "method": {"name": "r²SCAN+rVV10", "program": "dft", "known_error": "In our tests on 74 crystals, 83 quadrupole couplings of various elements lay typically 10% from the measured ones, and within 25% four times in five, though small ones can be far off."}, "notes": ["The gradients are for atoms at rest. Vzz is the tensor's principal value of largest size. A coupling is the size of eQVzz/h, for the isotope's tabulated quadrupole moment Q (Stone, IAEA, INDC(NDS)-0833, 2021). A site's number counts its element's sites in the structure's order. The gradients are calculated with harder PAW data than usual, which can change the gradients at elements other than Re by about a tenth.", "Spin–orbit coupling is left out, which can move the gradients at and beside Re. In our tests it moved some heavy elements' by next to nothing, and Bi's in Bi₂Se₃ by over half.", "Our tests had no ²H, and no ¹⁴N in a molecule. Where water or a CH₃, NH₃ or NH₄ group turns, a measured coupling is an average, and can be far smaller.", "The remaining notes are on the crystal's structure and ground state.", "In a crystal of molecules, the gap in r²SCAN+rVV10 was typically 35 to 45% narrower than by G₀W₀ in our tests.", "With spin–orbit coupling a gap in r²SCAN+rVV10 is usually too narrow, so it needn't be nearer the real one than the gap without."], "caution": "Some of these results are doubtful; see the notes after them.", "values": {"sites": {"Re": {"Vzz_1e21_V_per_m2": -12.4, "asymmetry": 0.31, "Vzz_axis": "at 71° to its shortest bond (to C)", "isotope": "187Re", "quadrupole_coupling_size_MHz": 584, "highest_NQR_line_MHz": 172}, "C1": {"Vzz_1e21_V_per_m2": -7.32, "asymmetry": 0.03}, "C2": {"Vzz_1e21_V_per_m2": -7.32, "asymmetry": 0.03}, "C3": {"Vzz_1e21_V_per_m2": 1.4, "asymmetry": 0.51}, "C4": {"Vzz_1e21_V_per_m2": 2.45, "asymmetry": 0.09}, "C5": {"Vzz_1e21_V_per_m2": -5.76, "asymmetry": 0.01}, "C6": {"Vzz_1e21_V_per_m2": 1.61, "asymmetry": 0.28}, "C7": {"Vzz_1e21_V_per_m2": -3.76, "asymmetry": 0.27}, "C8": {"Vzz_1e21_V_per_m2": -7.36, "asymmetry": 0.04}, "C9": {"Vzz_1e21_V_per_m2": 1.24, "asymmetry": 0.06}, "C10": {"Vzz_1e21_V_per_m2": 2.13, "asymmetry": 0.44}, "C11": {"Vzz_1e21_V_per_m2": -3.75, "asymmetry": 0.87}, "C12": {"Vzz_1e21_V_per_m2": 3.45, "asymmetry": 0.79}, "O1": {"Vzz_1e21_V_per_m2": -0.53, "asymmetry": 0.54, "isotope": "17O", "quadrupole_coupling_size_MHz": 0.331, "highest_NQR_line_MHz": 0.094}, "O2": {"Vzz_1e21_V_per_m2": -0.23, "asymmetry": 0.59, "isotope": "17O", "quadrupole_coupling_size_MHz": 0.139, "highest_NQR_line_MHz": 0.04}, "O3": {"Vzz_1e21_V_per_m2": 19.3, "asymmetry": 0.03, "isotope": "17O", "quadrupole_coupling_size_MHz": 11.9, "highest_NQR_line_MHz": 3.58}, "O4": {"Vzz_1e21_V_per_m2": 19.4, "asymmetry": 0.03, "isotope": "17O", "quadrupole_coupling_size_MHz": 12.0, "highest_NQR_line_MHz": 3.61}, "O5": {"Vzz_1e21_V_per_m2": -0.51, "asymmetry": 0.6, "isotope": "17O", "quadrupole_coupling_size_MHz": 0.317, "highest_NQR_line_MHz": 0.09}, "O6": {"Vzz_1e21_V_per_m2": 19.4, "asymmetry": 0.02, "isotope": "17O", "quadrupole_coupling_size_MHz": 12.0, "highest_NQR_line_MHz": 3.6}, "O7": {"Vzz_1e21_V_per_m2": 19.6, "asymmetry": 0.03, "isotope": "17O", "quadrupole_coupling_size_MHz": 12.1, "highest_NQR_line_MHz": 3.64}, "N1": {"Vzz_1e21_V_per_m2": -4.25, "asymmetry": 0.0, "isotope": "14N", "quadrupole_coupling_size_MHz": 2.1, "highest_NQR_line_MHz": 1.58}, "N2": {"Vzz_1e21_V_per_m2": -7.59, "asymmetry": 0.62, "isotope": "14N", "quadrupole_coupling_size_MHz": 3.75, "highest_NQR_line_MHz": 3.39}, "N3": {"Vzz_1e21_V_per_m2": 8.48, "asymmetry": 0.05, "isotope": "14N", "quadrupole_coupling_size_MHz": 4.19, "highest_NQR_line_MHz": 3.19}, "N4": {"Vzz_1e21_V_per_m2": -3.36, "asymmetry": 0.43, "isotope": "14N", "quadrupole_coupling_size_MHz": 1.66, "highest_NQR_line_MHz": 1.42}, "H1": {"Vzz_1e21_V_per_m2": 2.75, "asymmetry": 0.03, "isotope": "2H", "quadrupole_coupling_size_MHz": 0.19, "highest_NQR_line_MHz": 0.144}, "H2": {"Vzz_1e21_V_per_m2": 2.56, "asymmetry": 0.05, "isotope": "2H", "quadrupole_coupling_size_MHz": 0.177, "highest_NQR_line_MHz": 0.135}, "H3": {"Vzz_1e21_V_per_m2": 2.71, "asymmetry": 0.03, "isotope": "2H", "quadrupole_coupling_size_MHz": 0.187, "highest_NQR_line_MHz": 0.142}, "H4": {"Vzz_1e21_V_per_m2": 2.69, "asymmetry": 0.02, "isotope": "2H", "quadrupole_coupling_size_MHz": 0.186, "highest_NQR_line_MHz": 0.14}, "H5": {"Vzz_1e21_V_per_m2": 2.74, "asymmetry": 0.04, "isotope": "2H", "quadrupole_coupling_size_MHz": 0.189, "highest_NQR_line_MHz": 0.144}, "H6": {"Vzz_1e21_V_per_m2": 2.7, "asymmetry": 0.06, "isotope": "2H", "quadrupole_coupling_size_MHz": 0.187, "highest_NQR_line_MHz": 0.143}, "H7": {"Vzz_1e21_V_per_m2": 2.63, "asymmetry": 0.04, "isotope": "2H", "quadrupole_coupling_size_MHz": 0.182, "highest_NQR_line_MHz": 0.138}, "H8": {"Vzz_1e21_V_per_m2": 2.62, "asymmetry": 0.05, "isotope": "2H", "quadrupole_coupling_size_MHz": 0.181, "highest_NQR_line_MHz": 0.138}, "H9": {"Vzz_1e21_V_per_m2": 2.65, "asymmetry": 0.03, "isotope": "2H", "quadrupole_coupling_size_MHz": 0.183, "highest_NQR_line_MHz": 0.139}, "H10": {"Vzz_1e21_V_per_m2": 2.72, "asymmetry": 0.03, "isotope": "2H", "quadrupole_coupling_size_MHz": 0.188, "highest_NQR_line_MHz": 0.143}, "H11": {"Vzz_1e21_V_per_m2": 2.73, "asymmetry": 0.06, "isotope": "2H", "quadrupole_coupling_size_MHz": 0.189, "highest_NQR_line_MHz": 0.144}, "H12": {"Vzz_1e21_V_per_m2": 2.89, "asymmetry": 0.07, "isotope": "2H", "quadrupole_coupling_size_MHz": 0.199, "highest_NQR_line_MHz": 0.153}, "H13": {"Vzz_1e21_V_per_m2": 2.75, "asymmetry": 0.04, "isotope": "2H", "quadrupole_coupling_size_MHz": 0.19, "highest_NQR_line_MHz": 0.145}, "H14": {"Vzz_1e21_V_per_m2": 3.01, "asymmetry": 0.09, "isotope": "2H", "quadrupole_coupling_size_MHz": 0.208, "highest_NQR_line_MHz": 0.161}, "Cl": {"Vzz_1e21_V_per_m2": 0.47, "asymmetry": 0.41, "isotope": "35Cl", "quadrupole_coupling_size_MHz": 0.935, "highest_NQR_line_MHz": 0.48}}}, "structure": {"cell": {"a": 8.068, "b": 9.149, "c": 11.505, "alpha": 84.06, "beta": 88.33, "gamma": 76.82}, "sites": [["Re", "2i", 0.237, 0.3445, 0.346], ["C", "2i", 0.0693, 0.2538, 0.4285], ["C", "2i", 0.0718, 0.5302, 0.3182], ["C", "2i", 0.1147, 0.9681, 0.7718], ["C", "2i", 0.19, 0.216, 0.9647], ["C", "2i", 0.1938, 0.2524, 0.0828], ["C", "2i", 0.2549, 0.628, 0.7973], ["C", "2i", 0.2879, 0.955, 0.722], ["C", "2i", 0.2947, 0.4091, 0.489], ["C", "2i", 0.3349, 0.9223, 0.4036], ["C", "2i", 0.3653, 0.0691, 0.6809], ["C", "2i", 0.4094, 0.6733, 0.7484], ["C", "2i", 0.4695, -0.0018, 0.3562], ["O", "2i", 0.0268, 0.3573, 0.7025], ["O", "2i", 0.0304, 0.7998, 0.5191], ["O", "2i", 0.2291, 0.9194, 0.1241], ["O", "2i", 0.2394, 0.6717, 0.077], ["O", "2i", 0.3301, 0.4535, 0.5733], ["O", "2i", 0.4202, 0.8162, 0.9782], ["O", "2i", 0.4685, 0.7226, 0.1774], ["N", "2i", 0.1949, 0.2828, 0.1773], ["N", "2i", 0.4053, 0.8225, 0.7088], ["N", "2i", 0.4461, 0.1477, 0.3403], ["N", "2i", 0.4467, 0.4189, 0.2625], ["H", "2i", 0.039, 0.9072, 0.7266], ["H", "2i", 0.0584, 0.2253, 0.9389], ["H", "2i", 0.0497, 0.0865, 0.7635], ["H", "2i", 0.1176, 0.9263, 0.8643], ["H", "2i", 0.1489, 0.665, 0.7368], ["H", "2i", 0.2475, 0.293, 0.9069], ["H", "2i", 0.2185, 0.6748, 0.8801], ["H", "2i", 0.265, 0.1015, 0.9593], ["H", "2i", 0.2435, 0.9235, 0.3351], ["H", "2i", 0.2665, 0.9777, 0.4759], ["H", "2i", 0.2835, 0.5056, 0.8122], ["H", "2i", 0.3101, 0.1879, 0.6792], ["H", "2i", 0.39, 0.8047, 0.4332], ["H", "2i", 0.4479, 0.5285, 0.2352], ["Cl", "2i", 0.3387, 0.7831, 0.0886]], "relaxed_in": "r²SCAN+rVV10", "starting_structure": "a measured one from the Crystallography Open Database"}, "ground_state": {"method": "r²SCAN+rVV10", "program": "dft", "energy_above_hull_meV_per_atom": 423, "magnetic_order": "none"}, "notes_on_the_results": {"notes": ["By Löwdin's projections, Re's d orbitals hold 5.80 electrons, and dxy + dx²−y² − (dxz + dyz)/2 − dz² is +0.05, with z along the axis of Vzz. These counts move charge from anions to cations, so they compare only between sites with like neighbours, and to about 0.03 electron. A positive imbalance makes Vzz more positive, but uneven p orbitals, which aren't counted, often outweigh it.", "Where the asymmetry is near 1, Vzz's sign and axis say little.", "The remaining notes are on the crystal's structure and ground state.", "Its volume ends 8% smaller than in the measured structure from which it began. The calculation leaves out thermal and zero-point expansion.", "The ground state's band edges weren't searched for again with spin–orbit coupling, so its gap with that may be too wide."]}, "run_times": {"this_property": ["r²SCAN+rVV10 single point with electric field gradients (78 atoms, 60 k-points, 800 eV cutoff): 3.2 min on 16 vCPUs (Intel Xeon).", "r²SCAN+rVV10 single point (78 atoms, 60 k-points): 74 s on 16 vCPUs (Intel Xeon).", "Together these used 71 vCPU-minutes."]}}